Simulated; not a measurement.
{"title": "On CuCl₂(001), one Cu atom takes 2 N₂H₄", "sort": "ligand addition", "process": "A model of a step in thermal atomic layer etching. Materials and reagents are varied systematically, so this pair needn't be a known or workable etch.", "surface": "CuCl₂(001). The reacting atom is one of the top Cu atoms, chosen for its low coordination. It starts with 4 Cl as neighbours, of which no Cl is terminal.", "notation": "Each energy is that of its equation's right side less the left, so it's negative where energy is released. What isn't in square brackets is a gas.", "series": [{"series": "On chlorides, heavier halides and chlorinated surfaces, a metal atom takes 2 N₂H₄", "what_changes": "the surface", "here": "CuCl₂(001)"}, {"series": "On CuCl₂(001), one Cu atom takes 2 of a neutral base", "what_changes": "the ligand", "here": "N₂H₄"}, {"series": "On CuCl₂(001), one Cu atom takes one N₂H₄ after another", "what_changes": "their number", "here": 2}], "method": {"slab": "The slab was cut from the crystal, at r²SCAN+rVV10's lattice, as a stoichiometric and nonpolar one whose ending the learned potential PET-MAD chose. Both its sides were relaxed in r²SCAN+rVV10 before its lowest atoms were held. Its ions start in high spin, all parallel. The searches for lower electronic states keep that order, and no Hubbard U is used. For this record DFT relaxed all but the 30 held atoms of the slab's 90 (Cu₃₀Cl₆₀), in a periodic cell of 13.04 by 13.04 Å at 101° (1.67 nm²) that is 27.5 Å high.", "dft": "Plane-wave PAW DFT in our DFT code, with a cutoff of 570 eV (around which the plane waves fade out), the Γ point alone, Gaussian smearing of 0.02 eV and a dipole correction. Each gas is one molecule in a box, at the same cutoff. Structures were converged on r²SCAN+rVV10's own forces, to 0.03 eV/Å unless a doubt says otherwise, by our optimiser, in which a learned potential only chooses the next point. Each energy is then a single point with a search for lower electronic states, magnetic ones included. The values in HSE06-D3(BJ), rev-vdW-DF2 and RPBE are such single points on r²SCAN+rVV10's structures, and not those methods' own minima or saddles. RPBE has no dispersion term, so can put a state that dispersion binds, as it does a large adsorbed molecule, far too high.", "search": "Each changed surface was searched with the potential PET-MAD-S 1.6, learned from r²SCAN without spin, with D3(BJ) added, in 144 to 480 relaxations from random starts, short hot dynamics, ligands placed anew and hops of anions. The lowest forms were then annealed and ranked again by a second learned potential, for further starts. Only forms in which every ligand is whole and bonded to the reacting atom, and no other metal atom has moved by over 1.6 Å, were counted. Those counts include a deeper search, from new starts and with more moves of anions, for the surface with 2 N₂H₄ on its Cu atom and the surface without its Cu atom and 2 Cl. The vacancy was also searched without the limit on moves, which gained 0.1 eV at most. Molecules' shapes and spins were searched with the learned potential OrbMol-v2. DFT relaxed the lowest one or few of each, and its own lowest is given. A lower form may exist.", "crystal": "The bulk crystal is CuCl₂ in the space group C2/m, relaxed in r²SCAN+rVV10, with a 7×7×4 mesh of k-points. It starts as a ferromagnet, and its largest moment in μB ends at 0.7 in HSE06-D3(BJ), 0.5 in RPBE, 0.5 in rev-vdW-DF2 and 0.6 in r²SCAN+rVV10."}, "known_errors": ["This sort of step hasn't been checked against measurements on surfaces.", "A search with twice the effort and another seed led DFT to a form of one of the changed surfaces over 0.1 eV lower in 11 of 46 repeated cases (by up to 1.33 eV). Those repeats were made without any deeper search. On halides, slabs with 1.5 to 2.1 times the atoms changed 12 cases' energies by 0.076 eV on average (2.1% of their mean size), and by at most 0.22. VASP, on the same structures and where it found the same total moments, changed 26 cases' energies by 0.035 eV on average (1.3% of their mean size), and by at most 0.18. A finer k-mesh changed 24 cases' energies by 0.007 eV on average (0.2% of their mean size), and by at most 0.08.", "With two or more ligands on the atom, one search alone can miss a far lower form. ", "Molecules and crystals passed our check of the changes between like cases, against measured or tabulated enthalpies, which include the vibrations that these energies lack. r²SCAN+rVV10's mean errors, with their shares of the enthalpies' mean size, were 0.17 eV (5%) for 19 sublimations of halides, 0.10 eV (9%) for 13 gaseous dimers and adducts, 0.31 eV (33%) for 9 gas reactions that each exchange two to four F for Cl (half of it from InF₃ alone) and 0.33 eV (35%) for 4 reactions that form gaseous acetylacetonates. In the first two groups its values mostly lie above the enthalpies. On r²SCAN+rVV10's structures the four shares were 4, 8, 50 and 52% in HSE06-D3(BJ); 11, 10, 39 and 46% in rev-vdW-DF2; 43, 42, 41 and 53% in RPBE; 4, 5, 35 and 24% in ωB97M-V.", "Energies are electronic ones, extrapolated to no smearing, with no zero-point, thermal or entropy terms and no spin–orbit coupling. They hold for this slab and coverage, and the slab's size wasn't varied for this case.", "These are differences between minima. No barrier was calculated, nor any decomposition of the ligands, and each gas is the one written molecule, though some would condense or form larger ones."], "values": [{"quantity": "energy to take up the last ligand", "definition": "[the surface with 1 N₂H₄ on its Cu atom] + N₂H₄ → [the surface with 2 N₂H₄ on its Cu atom]", "eV": {"r²SCAN+rVV10": -1.54, "HSE06-D3(BJ)": -1.47, "rev-vdW-DF2": -1.26, "RPBE": -0.84}, "agreement": "The 3 methods with dispersion agree on the sign, and span 0.28 eV, or 18% of r²SCAN+rVV10's value. RPBE, without dispersion, has the same sign as r²SCAN+rVV10."}, {"quantity": "energy for the atom to leave with its ligands", "definition": "[the surface with 2 N₂H₄ on its Cu atom] → [the surface without its Cu atom and 2 Cl] + CuCl₂(N₂H₄)₂", "eV": {"r²SCAN+rVV10": 2.89, "HSE06-D3(BJ)": 2.9, "rev-vdW-DF2": 2.54, "RPBE": 0.49}, "agreement": "The 3 methods with dispersion agree on the sign, and span 0.36 eV, or 12% of r²SCAN+rVV10's value. RPBE, without dispersion, has the same sign as r²SCAN+rVV10."}, {"quantity": "energy for the atom to leave as its plain halide", "definition": "[the starting surface] → [the surface without its Cu atom and 2 Cl] + CuCl₂", "eV": {"r²SCAN+rVV10": 3.57, "HSE06-D3(BJ)": 3.71, "rev-vdW-DF2": 2.79, "RPBE": 1.26}, "agreement": "The 3 methods with dispersion agree on the sign, and span 0.92 eV, or 26% of r²SCAN+rVV10's value. RPBE, without dispersion, has the same sign as r²SCAN+rVV10."}, {"quantity": "energy of the whole removal from this site", "definition": "[the starting surface] + 2 N₂H₄ → [the surface without its Cu atom and 2 Cl] + CuCl₂(N₂H₄)₂", "eV": {"r²SCAN+rVV10": 0.86, "HSE06-D3(BJ)": 1.14, "rev-vdW-DF2": 0.52, "RPBE": -0.36}, "agreement": "The 3 methods with dispersion agree on the sign, and span 0.62 eV, or 72% of r²SCAN+rVV10's value. RPBE, without dispersion, has the opposite sign to r²SCAN+rVV10."}, {"quantity": "energy of the whole removal from the bulk crystal", "definition": "[one Cu atom's share of the bulk crystal] + 2 N₂H₄ → CuCl₂(N₂H₄)₂", "eV": {"r²SCAN+rVV10": -0.7, "HSE06-D3(BJ)": -0.45, "rev-vdW-DF2": -0.71, "RPBE": -1.09}, "agreement": "The 3 methods with dispersion agree on the sign, and span 0.26 eV, or 37% of r²SCAN+rVV10's value. RPBE, without dispersion, has the same sign as r²SCAN+rVV10."}], "notes": ["In 5 of the slabs the program warned of a lower magnetic state than the order that is kept.", "In the search for the surface with 1 N₂H₄ on its Cu atom, the learned potential met a form 0.16 eV below its own lowest, in which a ligand was no longer bonded to the reacting atom, and which DFT didn't calculate. That form was passed over, so the state may be metastable.", "In the search for the surface with 2 N₂H₄ on its Cu atom, the learned potential met a form 0.22 eV below its own lowest, in which the surface rebuilt itself, and which DFT didn't calculate. That form was passed over, so the state may be metastable.", "With 2 N₂H₄, the Cu atom has moved 2.7 Å from its site, and is already partly removed.", "In RPBE and rev-vdW-DF2 a slab has next to no gap where r²SCAN+rVV10 gives it one, so those values are less sure.", "HSE06-D3(BJ)'s values are less sure, since the program warned of the surface with 1 N₂H₄ on its Cu atom, the surface with 2 N₂H₄ on its Cu atom and the surface without its Cu atom and 2 Cl (lower energy magnetic state).", "rev-vdW-DF2's values are less sure, since the program warned of the starting surface, the surface with 1 N₂H₄ on its Cu atom, the surface with 2 N₂H₄ on its Cu atom, the surface without its Cu atom and 2 Cl and CuCl₂ (lower energy magnetic state, changed order, unconfirmed state, fractionally occupied shell).", "RPBE's values are less sure, since the program warned of the starting surface, the surface with 1 N₂H₄ on its Cu atom, the surface with 2 N₂H₄ on its Cu atom, the surface without its Cu atom and 2 Cl and CuCl₂ (lower energy magnetic state, changed orbitals)."], "states": {"about": "All of these are r²SCAN+rVV10's, unless a key names another method. An atom's number is its place in the cell, and a bonded neighbour is any atom within about 1.3 times the sum of the covalent radii. Atoms' moments are Hirshfeld's. A slab's gap and edges are those of the whole thin slab at its k-points, surface states and underside included, so they aren't the material's own. Where a molecule has no bound empty level, its LUMO is a state of its box. The dipole is the whole cell's, and is positive where its positive end is on top. Numbers differ from state to state. Positions are those of the reacting atom, its ligands and their bonded neighbours, or of the atoms around a vacancy, with the vacuum along +z.", "each": [{"state": "the starting surface", "formula": "Cu₃₀Cl₆₀", "bonded_neighbours_Å": {"Cu22": "Cl46 2.28, Cl54 2.28, Cl73 2.28, Cl81 2.28"}, "bonds_that_tie_it_to_the_surface_Å": {"Cu22": [2.28, 2.28, 2.28, 2.28]}, "bader_charges_e": {"Cu22": 1.01}, "moments_muB": {"cell": 30.0, "Cu22": 0.58, "sizes on the other Cu": "0.58 to 0.58"}, "gap_eV": {"r²SCAN+rVV10": 0.87, "HSE06-D3(BJ)": 2.53}, "band_edges_from_the_vacuum_eV": {"r²SCAN+rVV10": {"highest_filled": -7.12, "lowest_empty": -6.25}, "HSE06-D3(BJ)": {"highest_filled": -7.99, "lowest_empty": -5.46}}, "dipole_e_Å": 0.0, "positions_Å": "Cu22 5.84 7.99 13.11; Cl46 7.50 8.77 11.75; Cl54 5.40 6.21 11.75; Cl73 6.27 9.77 14.47; Cl81 4.18 7.21 14.47"}, {"state": "the surface with 1 N₂H₄ on its Cu atom", "formula": "Cu₃₀N₂H₄Cl₆₀", "other_starts_relaxed_by_dft_lie_higher_by_eV": [0.0, 0.02], "bonded_neighbours_Å": {"Cu22": "N91 2.03, Cl73 2.29, Cl46 2.34, Cl55 2.36, Cl81 2.43"}, "bonds_that_tie_it_to_the_surface_Å": {"Cu22": [2.29, 2.34, 2.36, 2.43]}, "ligands'_bonds_to_metal_atoms_Å": ["N₂H₄: N91–Cu22 2.03"], "rise_from_its_starting_place_Å": 1.43, "bader_charges_e": {"Cu22": 0.98, "N91": -0.69, "sum over the ligands": 0.31}, "moments_muB": {"cell": 30.0, "Cu22": 0.55, "sizes on the other Cu": "0.57 to 0.60"}, "gap_eV": {"r²SCAN+rVV10": 0.61, "HSE06-D3(BJ)": 2.29}, "dipole_e_Å": 0.76}, {"state": "the surface with 2 N₂H₄ on its Cu atom", "formula": "Cu₃₀N₄H₈Cl₆₀", "other_starts_relaxed_by_dft_lie_higher_by_eV": [0.62, 0.71, 0.79, 0.89], "bonded_neighbours_Å": {"Cu22": "N97 1.99, N91 2.01, Cl73 2.24, Cl81 2.31, Cl55 2.63"}, "bonds_that_tie_it_to_the_surface_Å": {"Cu22": [2.31, 2.63]}, "ligands'_bonds_to_metal_atoms_Å": ["N₂H₄: N91–Cu22 2.01, N92–Cu18 2.00", "N₂H₄: N97–Cu22 1.99"], "rise_from_its_starting_place_Å": 2.68, "bader_charges_e": {"Cu22": 1.0, "N91": -0.75, "N97": -0.72, "sum over the ligands": 0.5}, "moments_muB": {"cell": 30.0, "Cu22": 0.58, "sizes on the other Cu": "0.56 to 0.59"}, "gap_eV": {"r²SCAN+rVV10": 0.24, "HSE06-D3(BJ)": 1.87}, "band_edges_from_the_vacuum_eV": {"r²SCAN+rVV10": {"highest_filled": -6.21, "lowest_empty": -5.97}, "HSE06-D3(BJ)": {"highest_filled": -7.13, "lowest_empty": -5.26}}, "dipole_e_Å": 0.43, "positions_Å": "Cu18 8.02 10.59 13.11; Cu22 5.91 7.51 15.79; Cl55 7.88 6.32 14.53; Cl73 7.15 8.68 17.25; Cl81 3.82 7.00 14.94; N91 5.87 8.95 14.39; N92 6.74 10.09 14.56; H93 4.90 9.28 14.35; H94 6.08 8.54 13.48; H95 6.17 10.92 14.76; H96 7.27 9.91 15.42; N97 5.77 5.98 17.05; N98 6.96 5.41 17.64; H99 5.27 5.22 16.60; H100 5.19 6.29 17.83; H101 7.53 6.22 17.91; H102 7.47 4.97 16.87"}, {"state": "N₂H₄", "formula": "N₂H₄", "other_starts_relaxed_by_dft_lie_higher_by_eV": [0.12], "bader_charges_e": {"N1": -0.69}}, {"state": "the surface without its Cu atom and 2 Cl", "formula": "Cu₂₉Cl₅₈", "other_starts_relaxed_by_dft_lie_higher_by_eV": [0.18, 0.59], "bonded_neighbours_Å": {"Cl53": "Cu24 2.13, Cu10 2.65", "Cl45": "Cu18 2.13, Cu6 2.65", "Cu24": "Cl53 2.13, Cl84 2.23, Cl61 2.26, Cl81 2.55", "Cu18": "Cl45 2.13, Cl69 2.23, Cl39 2.26, Cl70 2.55", "Cu10": "Cl54 2.27, Cl51 2.28, Cl62 2.29, Cl59 2.32, Cl53 2.65", "Cu6": "Cl54 2.27, Cl51 2.28, Cl46 2.29, Cl43 2.32, Cl45 2.65"}, "moments_muB": {"cell": 29.0, "sizes on the other Cu": "0.57 to 0.59"}, "gap_eV": {"r²SCAN+rVV10": 0.5, "HSE06-D3(BJ)": 2.05}, "dipole_e_Å": 0.07, "positions_Å": "Cu6 9.26 7.32 13.03; Cu10 7.19 4.78 13.03; Cu18 7.91 10.75 12.78; Cu24 3.55 5.42 12.78; Cl45 7.45 8.87 11.88; Cl53 5.30 6.25 11.88"}, {"state": "CuCl₂(N₂H₄)₂", "formula": "CuN₄H₈Cl₂", "other_starts_relaxed_by_dft_lie_higher_by_eV": [0.02], "bonded_neighbours_Å": {"Cu1": "N4 1.98, N10 2.01, Cl2 2.23, Cl3 2.23"}, "bader_charges_e": {"Cu1": 0.97, "Cl2": -0.67, "Cl3": -0.67, "N4": -0.71, "N10": -0.72}, "moments_muB": {"molecule": 1.0, "Cu1": 0.55, "Cl2": 0.12, "Cl3": 0.11}, "homo_lumo_gap_eV": {"r²SCAN+rVV10": 1.52, "HSE06-D3(BJ)": 3.32}, "positions_Å": "Cu1 8.90 8.77 7.93; Cl2 7.93 10.77 8.08; Cl3 10.16 6.99 8.38; N4 10.45 9.62 7.03; N5 11.35 10.25 7.98; H6 10.16 10.34 6.39; H7 11.00 8.94 6.52; H8 11.59 9.50 8.64; H9 10.76 10.89 8.50; N10 7.21 7.92 8.61; N11 7.00 6.54 8.26; H12 6.45 8.48 8.22; H13 7.22 8.08 9.62; H14 7.92 6.11 8.31; H15 6.41 6.11 8.96"}, {"state": "CuCl₂", "formula": "CuCl₂", "bonded_neighbours_Å": {"Cu1": "Cl2 2.03, Cl3 2.03"}, "bader_charges_e": {"Cu1": 0.87, "Cl3": -0.43}, "moments_muB": {"molecule": 1.0, "Cu1": 0.49, "Cl2": 0.26, "Cl3": 0.26}}]}, "run_times": ["r²SCAN+rVV10 relaxation in our DFT code, with the learned potential PET-MAD choosing the steps, 16 runs (87 to 102 atoms): 189 to 1,047 s each on 16 vCPUs (AMD EPYC, Intel Xeon).", "r²SCAN+rVV10 single point in our DFT code, with a search for lower electronic states, 16 runs (87 to 102 atoms): 120 to 597 s each on 16 vCPUs (AMD EPYC, Intel Xeon, Intel Xeon 6975P-C).", "search for low forms with the learned potential PET-MAD and D3(BJ), 7 runs (87 to 102 atoms): 578 to 1,837 s each on 16 vCPUs (AMD EPYC, Intel Xeon).", "search for low forms with the learned potential PET-MAD and D3(BJ) (90 atoms): 885 s on 32 vCPUs (Intel Xeon).", "rev-vdW-DF2 single point in our DFT code, with a search for lower electronic states, 5 runs (87 to 102 atoms): 92 to 1,456 s each on 16 vCPUs (AMD EPYC, Intel Xeon).", "RPBE single point in our DFT code, with a search for lower electronic states, 5 runs (87 to 102 atoms): 75 to 117 s each on 16 vCPUs (AMD EPYC).", "HSE06-D3(BJ) single point in our DFT code, with a search for lower electronic states, 3 runs (87 to 90 atoms): 19 to 24 s each on one H200.", "anneals by molecular dynamics, and relaxations with a learned potential, and not DFT, 4 runs (87 to 102 atoms): 73 to 114 s each on one shared H100.", "HSE06-D3(BJ) single point in our DFT code, with a search for lower electronic states, 2 runs (96 to 102 atoms): 712 to 1,139 s each on 16 vCPUs (AMD EPYC).", "search for a molecule's low forms with the learned potential OrbMol-v2, 3 runs (3 to 15 atoms): 11 to 84 s each on 8 vCPUs (AMD EPYC).", "r²SCAN+rVV10 relaxation of a molecule in our DFT code, with the learned potential OrbMol-v2 choosing the steps, 5 runs (3 to 15 atoms): 25 to 170 s each on 16 vCPUs (AMD EPYC, Intel Xeon).", "r²SCAN+rVV10 single point of a molecule in our DFT code, with a search for lower electronic states, 3 runs (3 to 6 atoms): 27 to 78 s each on 8 vCPUs (AMD EPYC).", "rev-vdW-DF2 single point of a molecule in our DFT code, with a search for lower electronic states, 2 runs (3 to 6 atoms): 45 to 66 s each on 8 vCPUs (AMD EPYC).", "RPBE single point of a molecule in our DFT code, with a search for lower electronic states, 2 runs (3 to 6 atoms): 24 to 74 s each on 8 vCPUs (AMD EPYC).", "HSE06-D3(BJ) single point of a molecule in our DFT code, with a search for lower electronic states (6 atoms): 21 s on 8 vCPUs (AMD EPYC).", "ωB97M-V single point of a molecule in our DFT code, with a search for lower electronic states (6 atoms): 74 s on 8 vCPUs (AMD EPYC).", "r²SCAN+rVV10 single point of a molecule in our DFT code, with a search for lower electronic states, 2 runs (15 atoms): 85 to 101 s each on 16 vCPUs (AMD EPYC).", "rev-vdW-DF2 single point of a molecule in our DFT code, with a search for lower electronic states (15 atoms): 68 s on 16 vCPUs (AMD EPYC).", "RPBE single point of a molecule in our DFT code, with a search for lower electronic states (15 atoms): 29 s on 16 vCPUs (AMD EPYC).", "HSE06-D3(BJ) single point of a molecule in our DFT code, with a search for lower electronic states (15 atoms): 73 s on 16 vCPUs (Intel Xeon 6975P-C).", "ωB97M-V single point of a molecule in our DFT code, with a search for lower electronic states (15 atoms): 295 s on 16 vCPUs (Intel Xeon).", "HSE06-D3(BJ) single point of a molecule in our DFT code, with a search for lower electronic states (3 atoms): 17 s on one H200.", "ωB97M-V single point of a molecule in our DFT code, with a search for lower electronic states (3 atoms): 19 s on one H200.", "r²SCAN+rVV10 single point of the bulk crystal in our DFT code, with a search for lower electronic states (3 atoms): 8 s on 16 vCPUs (AMD EPYC).", "rev-vdW-DF2 single point of the bulk crystal in our DFT code, with a search for lower electronic states (3 atoms): 7 s on 16 vCPUs (AMD EPYC).", "RPBE single point of the bulk crystal in our DFT code, with a search for lower electronic states (3 atoms): 7 s on 16 vCPUs (AMD EPYC).", "HSE06-D3(BJ) single point of the bulk crystal in our DFT code, with a search for lower electronic states (3 atoms): 12 s on one H100."]}